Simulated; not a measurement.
{"material": "amorphous Mg₀.₈Nb₀.₂O₁.₁₁N₀.₁₂ on monolayer MoTe₂", "family": "amorphous insulators on monolayer channels", "design": {"channel": "MoTe2", "host": "Mg", "guest": "Nb", "share": 0.2, "nitrogen": 0.1}, "what": "one periodic stack of amorphous Mg₀.₈Nb₀.₂O₁.₁₁N₀.₁₂ and monolayer MoTe₂, with two interfaces", "formula": "Mg60Mo12Nb15H8N9O88Te24", "method": "A stack is periodic, with one perfect trigonal prismatic sheet of 12 formula units between the two faces of a film of the insulator. The film was melted and quenched alone by the learned potential PET-MAD, with every mass set to 25 u, and four hydrogens on each face, which extra anions balance (two H₂O in an oxide). Restraints kept it within 21 Å, the anions apart, and each hydrogen on an anion near its face. That potential, with D3's dispersion, laid the sheet on the film and set the stack's height. Then r²SCAN+rVV10 relaxed its atoms for up to about eight steps at Γ, and r²SCAN at one other k-point lined up the sheet and the film's middle by the potentials at their atoms. The insulator's edges are medians over 6 cells of the glass alone, which PET-MAD quenched and r²SCAN relaxed. They are from PBE0 with 1/ε∞ of exact exchange, in one snapshot of PET-MAD's zero-point and 300 K vibrations. The sheet is cut from the 2H crystal, as r²SCAN+rVV10 relaxes that. Its edges are the free sheet's in HSE06, each moved as spin–orbit coupling moves r²SCAN's. The code is our DFT code, but for the crystal, the spin–orbit shifts and the glass's ε∞, which are VASP's.", "check_against_measurements": {"summary": "This method failed its check, against 20 barriers for holes by photoemission on MoS₂ and WS₂ of one or more layers. A change of insulator was 1.31 eV off (root mean square), where 0.5 was allowed and predicting no change gives 1.28. The values were 1.0 eV off, and the worst, one each of TiO₂ and ZnO, 2.5 eV. Three changes of channel on silica were 0.95 eV off, against 0.57. Six conduction edges by internal photoemission were from 0.4 eV too low to 1.4 eV too high. These figures are from before hydrogen was tethered to the anions in the melt. The channel's gap, which the barrier for electrons subtracts, is unchecked, as are the density, the permittivity and the bonds.", "properties": {}}, "caveats": ["The barriers rest on the dipoles of the film's faces, which the potential and the assumed amount of hydrogen set, and the standard errors leave that out. The potential feels no long-range field, and nothing keeps a film unpolarised. So a stack's barriers are for the film's middle, between faces whose own can differ by 2 eV. An insulator that is grown on a sheet may meet it quite differently, and its screening of the sheet's gap isn't included.", "A stack has a gap if r²SCAN gives it over 0.3 eV at its one k-point. The others are averaged in, and the mean is unsound if they are the majority.", "By our own rule, a cell is partly crystallised if its cations' strongest Bragg peak is over half a perfect crystal's. Glassy ones have 0.15 to 0.4 of it, and some lie between.", "The hybrid's gaps of these glasses can miss those of real films by about 2 eV either way. Silica's is 9.9 eV against a measured 8.9 (Afanas'ev and Stesmans, 2000).", "The quick quench leaves defects in some films, such as molecules of water, or silicon with under four anions."], "this_stack": {"electron_barrier_ev": 2.558, "hole_barrier_ev": 1.478, "r2scan_gap_at_one_k_point_ev": 1.26}, "mean_of_all_stacks": {"electron_barrier_ev": 2.104, "hole_barrier_ev": 1.933, "percent_with_a_gap": 100.0}, "partly_crystallised": false, "strongest_bragg_peak_of_the_cations": 0.208, "closest_pair_across_without_hydrogen": {"atoms": "Te–O", "angstrom": 3.01}, "hydrogens_on_no_anion": 0, "oxygens_with_two_or_more_hydrogens": 0, "quench_ps": 15.6, "structure_from_learned_potential": {"lattice_angstrom": [[12.271, 0.0, 0.0], [-6.135, 10.627, 0.0], [0.0, 0.0, 25.598]], "sites_fractional": [["Mo", 0.1863, 0.6477, 0.0698], ["Te", 0.8556, 0.3159, 0.9997], ["Te", 0.8555, 0.3168, 0.1407], ["Mo", 0.3531, 0.9802, 0.0695], ["Te", 0.0218, 0.6504, 0.9998], ["Te", 0.0205, 0.6488, 0.1406], ["Mo", 0.1886, 0.1488, 0.0697], ["Te", 0.8563, 0.8191, 0.0014], ["Te", 0.8549, 0.8164, 0.1402], ["Mo", 0.3562, 0.4843, 0.0687], ["Te", 0.0213, 0.1486, 0.9995], ["Te", 0.024, 0.1493, 0.1406], ["Mo", 0.5218, 0.816, 0.0703], ["Te", 0.1868, 0.4818, 0.9996], ["Te", 0.1881, 0.4807, 0.1396], ["Mo", 0.524, 0.3178, 0.0678], ["Te", 0.1887, 0.9822, 0.0003], ["Te", 0.1896, 0.9834, 0.1405], ["Mo", 0.6875, 0.65, 0.0696], ["Te", 0.3545, 0.3156, 0.9987], ["Te", 0.359, 0.3178, 0.1371], ["Mo", 0.8557, 0.9847, 0.0708], ["Te", 0.5225, 0.6515, 0.9987], ["Te", 0.5208, 0.6481, 0.14], ["Mo", 0.69, 0.1495, 0.07], ["Te", 0.3545, 0.8141, 0.9994], ["Te", 0.351, 0.8125, 0.1392], ["Mo", 0.8554, 0.4833, 0.0698], ["Te", 0.5229, 0.148, 0.9997], ["Te", 0.5196, 0.1482, 0.1377], ["Mo", 0.0228, 0.8168, 0.0707], ["Te", 0.6906, 0.4854, 0.9986], ["Te", 0.6884, 0.4833, 0.1391], ["Mo", 0.0211, 0.3146, 0.0701], ["Te", 0.6889, 0.9825, 0.9997], ["Te", 0.6884, 0.9832, 0.1405], ["O", 0.6654, 0.7954, 0.7872], ["Mg", 0.4921, 0.6076, 0.2651], ["O", 0.311, 0.5687, 0.2701], ["Mg", 0.6832, 0.9676, 0.2683], ["Mg", 0.9926, 0.3132, 0.411], ["Nb", 0.8795, 0.5141, 0.4876], ["O", 0.526, 0.4698, 0.2715], ["O", 0.3635, 0.385, 0.7919], ["Nb", 0.5713, 0.3076, 0.558], ["Mg", 0.4698, 0.4448, 0.3472], ["N", 0.3531, 0.7489, 0.3468], ["O", 0.7129, 0.9659, 0.355], ["Mg", 0.5815, 0.8382, 0.6148], ["O", 0.366, 0.4561, 0.6141], ["Mg", 0.0342, 0.7587, 0.7705], ["O", 0.802, 0.3651, 0.7862], ["O", 0.1215, 0.1538, 0.6445], ["O", 0.7246, 0.1392, 0.2889], ["N", 0.4927, 0.1326, 0.5406], ["Mg", 0.2468, 0.4372, 0.7655], ["O", 0.0637, 0.3356, 0.5975], ["O", 0.9949, 0.8977, 0.5798], ["Mg", 0.9188, 0.4873, 0.3703], ["N", 0.1057, 0.5031, 0.364], ["O", 0.7381, 0.092, 0.7914], ["Mg", 0.9828, 0.4463, 0.753], ["O", 0.0693, 0.3744, 0.8018], ["O", 0.1765, 0.3717, 0.6984], ["Mg", 0.3907, 0.2482, 0.7686], ["O", 0.8182, 0.8118, 0.3698], ["Mg", 0.4386, 0.2827, 0.2619], ["O", 0.0012, 0.9509, 0.4449], ["O", 0.028, 0.2532, 0.2734], ["Mg", 0.3759, 0.7802, 0.4245], ["O", 0.6758, 0.0996, 0.4508], ["Mg", 0.206, 0.9834, 0.8533], ["O", 0.3298, 0.5709, 0.4255], ["Mg", 0.5376, 0.2328, 0.6763], ["O", 0.2179, 0.8603, 0.8013], ["Mg", 0.8039, 0.087, 0.4923], ["Mg", 0.2716, 0.3633, 0.4216], ["Mg", 0.5489, 0.7971, 0.3479], ["N", 0.7172, 0.4105, 0.5159], ["O", 0.1611, 0.6016, 0.6464], ["O", 0.271, 0.2636, 0.2469], ["O", 0.4551, 0.0727, 0.7835], ["Mg", 0.0919, 0.5079, 0.5819], ["Mg", 0.7898, 0.2555, 0.6662], ["O", 0.2095, 0.1984, 0.5323], ["O", 0.6922, 0.6482, 0.4552], ["O", 0.6099, 0.7839, 0.2756], ["O", 0.6741, 0.9877, 0.5555], ["O", 0.78, 0.6952, 0.8811], ["O", 0.9295, 0.685, 0.6326], ["Nb", 0.3278, 0.1778, 0.4813], ["Mg", 0.9202, 0.2025, 0.7748], ["Nb", 0.8621, 0.9552, 0.4127], ["N", 0.2689, 0.1943, 0.4179], ["Nb", 0.8967, 0.8698, 0.8665], ["Mg", 0.2702, 0.7255, 0.7537], ["O", 0.451, 0.3359, 0.524], ["O", 0.793, 0.4994, 0.4194], ["Mg", 0.0946, 0.2678, 0.5279], ["O", 0.8487, 0.9658, 0.2619], ["Mg", 0.6447, 0.1872, 0.7749], ["N", 0.818, 0.966, 0.8683], ["Mg", 0.266, 0.7472, 0.5154], ["Nb", 0.5338, 0.6268, 0.4352], ["Mg", 0.8531, 0.6852, 0.4105], ["O", 0.2264, 0.5762, 0.5307], ["O", 0.9473, 0.8642, 0.7966], ["O", 0.5537, 0.0927, 0.3654], ["Mg", 0.5459, 0.113, 0.2861], ["O", 0.1928, 0.9221, 0.375], ["N", 0.2417, 0.9937, 0.4984], ["Mg", 0.2208, 0.9565, 0.297], ["O", 0.4876, 0.9353, 0.2554], ["Nb", 0.7964, 0.7344, 0.6383], ["O", 0.6648, 0.6276, 0.6896], ["O", 0.8566, 0.1121, 0.6421], ["O", 0.4289, 0.8846, 0.4897], ["O", 0.0087, 0.0668, 0.3533], ["O", 0.2279, 0.0886, 0.7909], ["O", 0.6047, 0.2863, 0.2511], ["O", 0.5608, 0.932, 0.8758], ["O", 0.4436, 0.9513, 0.6106], ["Nb", 0.2747, 0.564, 0.3513], ["Mg", 0.4373, 0.1751, 0.3699], ["O", 0.6886, 0.273, 0.608], ["Mg", 0.6064, 0.3926, 0.4315], ["O", 0.8839, 0.1261, 0.4191], ["Mg", 0.768, 0.7904, 0.296], ["O", 0.4731, 0.8556, 0.7796], ["O", 0.6269, 0.1461, 0.7003], ["O", 0.9358, 0.2975, 0.71], ["Nb", 0.2923, 0.9909, 0.7408], ["O", 0.9482, 0.1015, 0.5294], ["O", 0.1106, 0.0239, 0.2656], ["O", 0.5304, 0.6268, 0.358], ["O", 0.8662, 0.4653, 0.2932], ["Nb", 0.7559, 0.4621, 0.7432], ["Mg", 0.0578, 0.018, 0.7538], ["Mg", 0.2905, 0.5418, 0.6625], ["O", 0.2721, 0.0678, 0.609], ["O", 0.6923, 0.5637, 0.5909], ["Mg", 0.0986, 0.9819, 0.6408], ["O", 0.463, 0.4481, 0.4293], ["O", 0.5773, 0.3456, 0.7431], ["O", 0.1664, 0.7753, 0.2798], ["O", 0.9564, 0.7017, 0.4845], ["Mg", 0.4198, 0.934, 0.8353], ["O", 0.3637, 0.1429, 0.7048], ["O", 0.1962, 0.7206, 0.4443], ["O", 0.9692, 0.1036, 0.7355], ["O", 0.4965, 0.3239, 0.6253], ["Nb", 0.7166, 0.118, 0.3768], ["O", 0.5194, 0.667, 0.5121], ["O", 0.205, 0.805, 0.5739], ["Mg", 0.3773, 0.5803, 0.5607], ["Mg", 0.8774, 0.3074, 0.2893], ["Mg", 0.2156, 0.3757, 0.2731], ["Nb", 0.0388, 0.2432, 0.6613], ["O", 0.8133, 0.6627, 0.2713], ["Mg", 0.3219, 0.7628, 0.2703], ["O", 0.1269, 0.3473, 0.4597], ["O", 0.3836, 0.1156, 0.2965], ["O", 0.9833, 0.6754, 0.3653], ["O", 0.5646, 0.3564, 0.3538], ["Mg", 0.6794, 0.6703, 0.533], ["Mg", 0.7768, 0.7443, 0.7526], ["Mg", 0.1604, 0.5273, 0.4581], ["Mg", 0.5804, 0.8612, 0.4966], ["Mg", 0.6065, 0.0876, 0.5851], ["Mg", 0.5193, 0.7462, 0.7392], ["Mg", 0.0175, 0.7489, 0.5631], ["Mg", 0.8086, 0.492, 0.6058], ["O", 0.8483, 0.2897, 0.3673], ["O", 0.0781, 0.6299, 0.7475], ["Nb", 0.0064, 0.0873, 0.2823], ["O", 0.6182, 0.8873, 0.6884], ["O", 0.4114, 0.6998, 0.6189], ["Mg", 0.1682, 0.7425, 0.3614], ["O", 0.8439, 0.6312, 0.7659], ["O", 0.8653, 0.8622, 0.6919], ["N", 0.7271, 0.8016, 0.5927], ["Mg", 0.9748, 0.6549, 0.2882], ["O", 0.3428, 0.9859, 0.8899], ["O", 0.3252, 0.8722, 0.703], ["Mg", 0.0553, 0.0192, 0.5212], ["O", 0.7592, 0.9081, 0.4697], ["Mg", 0.5076, 0.0651, 0.4666], ["Mg", 0.0221, 0.6183, 0.6734], ["Mg", 0.3056, 0.776, 0.6323], ["Nb", 0.671, 0.9347, 0.8282], ["Nb", 0.3286, 0.9905, 0.5659], ["O", 0.1186, 0.9171, 0.7121], ["O", 0.0555, 0.9469, 0.8936], ["Mg", 0.8035, 0.986, 0.6991], ["Mg", 0.8363, 0.9942, 0.5826], ["Mg", 0.6881, 0.4478, 0.2949], ["Mg", 0.3037, 0.2653, 0.6023], ["Mg", 0.5199, 0.9647, 0.7115], ["O", 0.2878, 0.4032, 0.3446], ["Mg", 0.1336, 0.0374, 0.3897], ["O", 0.9599, 0.5458, 0.5596], ["O", 0.5407, 0.7901, 0.4247], ["O", 0.3404, 0.61, 0.7377], ["O", 0.964, 0.4365, 0.4595], ["N", 0.8371, 0.4546, 0.6835], ["Mg", 0.5377, 0.4997, 0.637], ["O", 0.4869, 0.2054, 0.4439], ["Mg", 0.1263, 0.8389, 0.4468], ["H", 0.4871, 0.9464, 0.218], ["H", 0.7893, 0.6469, 0.2349], ["H", 0.2204, 0.1721, 0.2456], ["H", 0.6544, 0.3014, 0.2202], ["H", 0.4416, 0.458, 0.8014], ["H", 0.0711, 0.3899, 0.8387], ["H", 0.7859, 0.6296, 0.8997], ["H", 0.3934, 0.0356, 0.9186]]}, "structure_after_r2scan": {"lattice_angstrom": [[12.271, 0.0, 0.0], [-6.135, 10.627, 0.0], [0.0, 0.0, 25.598]], "sites_fractional": [["Mo", 0.2047, 0.6195, 0.0678], ["Te", 0.8763, 0.2906, 0.9975], ["Te", 0.8742, 0.2906, 0.1375], ["Mo", 0.3725, 0.9564, 0.0674], ["Te", 0.0422, 0.6255, 0.9973], ["Te", 0.0401, 0.6215, 0.1391], ["Mo", 0.2069, 0.1211, 0.0684], ["Te", 0.8765, 0.7937, 0.0001], ["Te", 0.8745, 0.7915, 0.1382], ["Mo", 0.3755, 0.4584, 0.0674], ["Te", 0.0413, 0.1238, 0.9978], ["Te", 0.0421, 0.1245, 0.1391], ["Mo", 0.5423, 0.7904, 0.0677], ["Te", 0.2076, 0.4556, 0.9971], ["Te", 0.2085, 0.4551, 0.1385], ["Mo", 0.5467, 0.292, 0.0654], ["Te", 0.2059, 0.9551, 0.998], ["Te", 0.2096, 0.9573, 0.1399], ["Mo", 0.7063, 0.6236, 0.0676], ["Te", 0.3742, 0.289, 0.9974], ["Te", 0.3811, 0.2911, 0.1353], ["Mo", 0.874, 0.9603, 0.069], ["Te", 0.5416, 0.6248, 0.9966], ["Te", 0.5405, 0.6236, 0.1384], ["Mo", 0.7083, 0.1217, 0.0669], ["Te", 0.3731, 0.7887, 0.9976], ["Te", 0.3714, 0.7869, 0.1364], ["Mo", 0.8756, 0.459, 0.067], ["Te", 0.5425, 0.1216, 0.9967], ["Te", 0.542, 0.1235, 0.1357], ["Mo", 0.0439, 0.7908, 0.0693], ["Te", 0.711, 0.4608, 0.9958], ["Te", 0.7095, 0.4586, 0.1368], ["Mo", 0.043, 0.2903, 0.0683], ["Te", 0.7083, 0.9559, 0.9966], ["Te", 0.706, 0.9576, 0.1387], ["O", 0.6666, 0.8117, 0.7875], ["Mg", 0.4863, 0.6055, 0.2701], ["O", 0.3053, 0.5689, 0.2701], ["Mg", 0.6786, 0.9675, 0.2693], ["Mg", 0.987, 0.314, 0.4109], ["Nb", 0.8751, 0.5169, 0.4867], ["O", 0.52, 0.467, 0.2728], ["O", 0.3589, 0.3959, 0.7934], ["Nb", 0.5707, 0.3072, 0.5565], ["Mg", 0.4647, 0.4427, 0.3489], ["N", 0.3452, 0.7469, 0.3475], ["O", 0.7063, 0.9654, 0.355], ["Mg", 0.5746, 0.8433, 0.6174], ["O", 0.3709, 0.4646, 0.6154], ["Mg", 0.036, 0.7734, 0.7708], ["O", 0.7945, 0.3832, 0.7872], ["O", 0.0936, 0.1358, 0.655], ["O", 0.7188, 0.1391, 0.2881], ["N", 0.4924, 0.1318, 0.5419], ["Mg", 0.2399, 0.4469, 0.7683], ["O", 0.0608, 0.3359, 0.6014], ["O", 0.9859, 0.8949, 0.5809], ["Mg", 0.9141, 0.4881, 0.3698], ["N", 0.0978, 0.4982, 0.3639], ["O", 0.7281, 0.1041, 0.7938], ["Mg", 0.9753, 0.4588, 0.7573], ["O", 0.0639, 0.3865, 0.8051], ["O", 0.178, 0.373, 0.7011], ["Mg", 0.3841, 0.2631, 0.764], ["O", 0.8122, 0.812, 0.3695], ["Mg", 0.4302, 0.2819, 0.2603], ["O", 0.9932, 0.954, 0.4455], ["O", 0.0218, 0.2521, 0.2721], ["Mg", 0.3694, 0.7799, 0.4252], ["O", 0.6685, 0.0983, 0.45], ["Mg", 0.2042, 0.0042, 0.8514], ["O", 0.3232, 0.5691, 0.4265], ["Mg", 0.5376, 0.2429, 0.6763], ["O", 0.2169, 0.8763, 0.8035], ["Mg", 0.7971, 0.0884, 0.4923], ["Mg", 0.2649, 0.3644, 0.4224], ["Mg", 0.5421, 0.7963, 0.3485], ["N", 0.7084, 0.4118, 0.5124], ["O", 0.1564, 0.6036, 0.6478], ["O", 0.266, 0.268, 0.2414], ["O", 0.4546, 0.0789, 0.7806], ["Mg", 0.0855, 0.5075, 0.584], ["Mg", 0.791, 0.2653, 0.6672], ["O", 0.1998, 0.198, 0.5329], ["O", 0.6879, 0.6517, 0.455], ["O", 0.603, 0.7832, 0.2759], ["O", 0.6672, 0.9926, 0.5562], ["O", 0.7786, 0.7099, 0.8771], ["O", 0.9349, 0.6941, 0.6335], ["Nb", 0.3186, 0.1764, 0.4817], ["Mg", 0.9126, 0.2148, 0.7789], ["Nb", 0.8537, 0.9554, 0.4123], ["N", 0.2608, 0.1942, 0.4186], ["Nb", 0.8983, 0.8868, 0.8642], ["Mg", 0.2691, 0.7364, 0.7572], ["O", 0.439, 0.3306, 0.5278], ["O", 0.791, 0.5042, 0.4187], ["Mg", 0.0872, 0.2701, 0.53], ["O", 0.8436, 0.9648, 0.26], ["Mg", 0.6413, 0.2064, 0.774], ["N", 0.8163, 0.9804, 0.8693], ["Mg", 0.2603, 0.7466, 0.5171], ["Nb", 0.528, 0.6275, 0.4362], ["Mg", 0.8504, 0.6889, 0.4097], ["O", 0.2201, 0.5753, 0.5323], ["O", 0.9505, 0.8834, 0.7952], ["O", 0.5473, 0.0926, 0.365], ["Mg", 0.5391, 0.1124, 0.2857], ["O", 0.1866, 0.9224, 0.3752], ["N", 0.2389, 0.9944, 0.4985], ["Mg", 0.2153, 0.9573, 0.2968], ["O", 0.4797, 0.9341, 0.2549], ["Nb", 0.8057, 0.751, 0.6371], ["O", 0.6795, 0.6269, 0.6917], ["O", 0.8452, 0.1234, 0.6458], ["O", 0.4224, 0.884, 0.4909], ["O", 0.9998, 0.0638, 0.3521], ["O", 0.2251, 0.1018, 0.7868], ["O", 0.5953, 0.2832, 0.2498], ["O", 0.5575, 0.9434, 0.8788], ["O", 0.4378, 0.9535, 0.6121], ["Nb", 0.2667, 0.5623, 0.352], ["Mg", 0.4342, 0.1759, 0.3707], ["O", 0.6903, 0.2835, 0.6077], ["Mg", 0.6042, 0.3946, 0.4327], ["O", 0.8778, 0.1268, 0.4184], ["Mg", 0.7626, 0.7909, 0.2957], ["O", 0.4667, 0.8617, 0.784], ["O", 0.6261, 0.1556, 0.6997], ["O", 0.9365, 0.3124, 0.7133], ["Nb", 0.29, 0.0013, 0.7402], ["O", 0.9394, 0.1048, 0.5315], ["O", 0.1069, 0.0251, 0.2638], ["O", 0.5243, 0.6255, 0.3581], ["O", 0.8601, 0.4643, 0.2919], ["Nb", 0.7504, 0.4805, 0.7419], ["Mg", 0.0538, 0.0309, 0.7459], ["Mg", 0.2877, 0.5455, 0.6646], ["O", 0.2706, 0.0772, 0.607], ["O", 0.7017, 0.5825, 0.5899], ["Mg", 0.0998, 0.9841, 0.6391], ["O", 0.4575, 0.4487, 0.4307], ["O", 0.5725, 0.3523, 0.7428], ["O", 0.1613, 0.7753, 0.2789], ["O", 0.9542, 0.7049, 0.4844], ["Mg", 0.4178, 0.95, 0.8368], ["O", 0.3615, 0.1509, 0.7025], ["O", 0.1904, 0.7192, 0.4455], ["O", 0.9558, 0.1125, 0.7398], ["O", 0.5047, 0.3364, 0.6242], ["Nb", 0.7104, 0.1185, 0.3764], ["O", 0.5161, 0.6702, 0.5129], ["O", 0.2018, 0.8088, 0.5748], ["Mg", 0.3746, 0.5855, 0.5622], ["Mg", 0.873, 0.3068, 0.2892], ["Mg", 0.2098, 0.3763, 0.2723], ["Nb", 0.0332, 0.2463, 0.667], ["O", 0.808, 0.6633, 0.2711], ["Mg", 0.3163, 0.7601, 0.2707], ["O", 0.1194, 0.3467, 0.4608], ["O", 0.3775, 0.1179, 0.2971], ["O", 0.9789, 0.6759, 0.3642], ["O", 0.5619, 0.3568, 0.3557], ["Mg", 0.6834, 0.6864, 0.5324], ["Mg", 0.7764, 0.7554, 0.7533], ["Mg", 0.1545, 0.527, 0.4595], ["Mg", 0.5747, 0.8635, 0.4973], ["Mg", 0.6044, 0.092, 0.5904], ["Mg", 0.5135, 0.7555, 0.7431], ["Mg", 0.0148, 0.7492, 0.5631], ["Mg", 0.8068, 0.5012, 0.6075], ["O", 0.8403, 0.29, 0.3674], ["O", 0.0787, 0.6422, 0.7501], ["Nb", 0.0013, 0.0863, 0.281], ["O", 0.6091, 0.8938, 0.691], ["O", 0.4063, 0.7033, 0.6201], ["Mg", 0.1636, 0.7443, 0.361], ["O", 0.8466, 0.6449, 0.7702], ["O", 0.8604, 0.8727, 0.693], ["N", 0.7249, 0.8123, 0.5951], ["Mg", 0.9691, 0.655, 0.2879], ["O", 0.3521, 0.0256, 0.8869], ["O", 0.3222, 0.8785, 0.705], ["Mg", 0.0418, 0.0197, 0.5221], ["O", 0.7523, 0.9092, 0.4701], ["Mg", 0.5028, 0.0659, 0.4682], ["Mg", 0.0229, 0.6268, 0.6758], ["Mg", 0.3016, 0.7798, 0.6346], ["Nb", 0.6673, 0.9479, 0.8304], ["Nb", 0.3272, 0.9942, 0.5664], ["O", 0.1158, 0.9203, 0.711], ["O", 0.0548, 0.9615, 0.8941], ["Mg", 0.7937, 0.9936, 0.7025], ["Mg", 0.8275, 0.0086, 0.5866], ["Mg", 0.6807, 0.4452, 0.295], ["Mg", 0.3223, 0.2848, 0.5949], ["Mg", 0.5172, 0.9764, 0.7171], ["O", 0.2825, 0.4028, 0.3443], ["Mg", 0.1253, 0.0368, 0.3898], ["O", 0.9524, 0.545, 0.5592], ["O", 0.5339, 0.7898, 0.425], ["O", 0.3354, 0.6184, 0.7396], ["O", 0.9587, 0.4386, 0.4587], ["N", 0.8345, 0.4664, 0.6853], ["Mg", 0.547, 0.5121, 0.6366], ["O", 0.4807, 0.2072, 0.4459], ["Mg", 0.1251, 0.841, 0.4478], ["H", 0.4799, 0.9464, 0.2176], ["H", 0.7852, 0.6482, 0.2346], ["H", 0.2144, 0.1765, 0.2406], ["H", 0.6509, 0.3003, 0.2207], ["H", 0.4347, 0.4656, 0.8071], ["H", 0.0697, 0.4034, 0.842], ["H", 0.8006, 0.6449, 0.8768], ["H", 0.4105, 0.0876, 0.9107]]}, "definitions": "The barrier for holes is the channel's valence edge less the insulator's, and that for electrons is the insulator's conduction edge less the channel's. By our own rule, the glass's valence edge passes over one filled level for every 20 anions, which in oxides usually puts it 0.2 to 0.7 eV under the highest, and with nitrogen can put it further. Its conduction edge passes over up to as many empty levels that are spread over fewer than ten atoms.", "run_times": ["r²SCAN and HSE06 on the channel in our DFT code, 2 runs (3 to 12 atoms): 17 to 235 s each on 16 vCPUs (AMD EPYC, Intel Xeon).", "melt, quench and vibrations of the glass with PET-MAD, 6 runs (123 atoms): 2,647 to 3,826 s each on 4 vCPUs (AMD EPYC).", "r²SCAN relaxation of the glass in our DFT code, 6 runs (123 atoms): 185 to 620 s each on 16 vCPUs (AMD EPYC).", "levels of the glass in our DFT code, once with HSE06 and twice with dielectric-dependent PBE0, 6 runs (123 atoms): 442 to 707 s each on 16 vCPUs (AMD EPYC, Intel Xeon).", "melt and quench of the film with PET-MAD, 16 runs (180 atoms): 2,513 to 4,135 s each on 4 vCPUs (AMD EPYC).", "relaxation of the sheet on the film with PET-MAD and D3, 16 runs (216 atoms): 531 to 1,102 s each on 4 vCPUs (AMD EPYC).", "r²SCAN+rVV10 relaxation of the stack in our DFT code, 16 runs (216 atoms): 117 to 343 s each on 16 vCPUs (AMD EPYC, Intel Xeon)."]}